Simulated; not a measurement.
{"formula": "TmPtAs", "space_group": "P6_3/mmc", "property": "electric field gradients and quadrupole couplings", "method": {"name": "r²SCAN", "program": "our DFT code", "known_error": "In our tests on 74 crystals, 83 quadrupole couplings of various elements lay typically 10% from the measured ones, and within 25% four times in five, though small ones can be far off."}, "notes": ["The gradients are for atoms at rest. Vzz is the tensor's principal value of largest size. A coupling is the size of eQVzz/h, for the isotope's tabulated quadrupole moment Q (Stone, IAEA, INDC(NDS)-0833, 2021). A site's number counts its element's sites in the structure's order.", "Spin–orbit coupling is left out, which can move the gradients at and beside Pt. In our tests it moved some heavy elements' by next to nothing, and Bi's in Bi₂Se₃ by over half.", "In our tests on five metals of lanthanides with 4f in the core, each relaxed in both codes, our DFT code's and VASP's gradients at atoms other than the lanthanide and Pt differed by up to a quarter, and small ones and their asymmetries by more.", "Any hyperfine field from the 4f moments of Tm is left out.", "The remaining notes are on the crystal's structure and ground state.", "Tm is calculated as trivalent, with its 4f electrons held in the core, so their moment and levels are left out. Its PAW file is pslibrary's, regenerated with an added f projector that was set by agreement with VASP.", "The ground state's values with spin–orbit coupling are our DFT code's without it, plus the changes that VASP finds in r²SCAN, since our DFT code can't add it with our PAW files that hold 4f electrons in the core."], "caution": "Some of these results are doubtful; see the notes after them.", "structure": {"cell": {"a": 4.242, "c": 14.961}, "sites": [["Tm", "2a", 0, 0, 0], ["Tm", "2b", 0, 0, 0.25], ["Pt", "4f", "1/3", "2/3", 0.1376], ["As", "4f", "1/3", "2/3", 0.6148]], "relaxed_in": "r²SCAN", "starting_structure": "a calculated one from the Materials Project"}, "values": {"sites": {"Tm1": {"Vzz_1e21_V_per_m2": null}, "Tm2": {"Vzz_1e21_V_per_m2": null}, "Pt": {"Vzz_1e21_V_per_m2": null}, "As": {"Vzz_1e21_V_per_m2": -8.87, "asymmetry": 0.0, "Vzz_axis": "along c", "isotope": "75As", "quadrupole_coupling_size_MHz": 66.7, "highest_NQR_line_MHz": 33.4}}}, "ground_state": {"method": "r²SCAN", "program": "our DFT code", "energy_above_hull_meV_per_atom": 29, "magnetic_order_without_4f_moments": "none"}, "notes_on_the_results": {"notes": ["In 10²¹ V/m², Vzz comes out as +2.21 (asymmetry 0.00) at Tm1 and +3.53 (asymmetry 0.00) at Tm2. That isn't given as a value, since the 4f electrons are frozen as a round shell, which leaves out their own gradient.", "In 10²¹ V/m², Vzz comes out as +27.3 (asymmetry 0.00) at Pt. That isn't given as a value, since it's what is left of large parts that cancel, on which our codes have disagreed.", "By Löwdin's projections, As's p orbital along the axis of Vzz holds 1.38 electrons, and the two across it 1.24 each on average. These counts move charge from anions to cations, so they compare only between sites with like neighbours, and to about 0.03 electron. In our tests an imbalance of under 0.2 electron followed the gradient poorly.", "The remaining notes are on the crystal's structure and ground state.", "Learned potentials relaxed some other structures of this formula and put them higher, and DFT didn't calculate them, so one may still be lower."]}, "run_times": {"this_property": ["Our DFT code, r²SCAN single point with electric field gradients (12 atoms, 1,125 k-points): 11 s on 16 vCPUs (AMD EPYC).", "Our DFT code, r²SCAN single point with electric field gradients (12 atoms, 576 k-points): 28 s on 4 vCPUs (AMD EPYC).", "Our DFT code, r²SCAN single point (12 atoms, 576 k-points): 41 s on 4 vCPUs (AMD EPYC).", "Together these used 7.5 vCPU-minutes."]}}